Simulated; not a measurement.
{"material": "amorphous Sb₃₁Ge₂₃P₇Se₃₉", "nominal_atomic_percent": {"Ge": 23.0, "P": 7.0, "Sb": 31.0, "Se": 39.0}, "how_its_cells_were_made": "A learned potential (a NEP) cooled 6 melts of about 100 atoms (starting temperature 1200 K) at 0.7 K/ps, under 0.3 GPa, and another, PET-MAD, annealed them. VASP, in r²SCAN+rVV10 without spin, then relaxed each glass's atoms and volume at 0 K. The melts were cooled under a load, which was chosen to bring six trial glasses near their measured densities. So fast a quench leaves more disorder than a real glass has, and the composition may really crystallise or unmix.", "cell": "Number 1 of 6. One cell's values scatter about the glass's.", "atoms_in_the_cell": {"Ge": 23, "P": 7, "Sb": 31, "Se": 39}, "structure": {"method": "A learned potential's quench, last relaxed in r²SCAN+rVV10 by our DFT code.", "cubic_cell_side_angstrom": 14.123, "positions_angstrom": {"Ge": [[10.41, 12.2, 3.65], [9.58, 6.82, 2.22], [6.52, 13.59, 7.19], [2.95, 11.48, 4.1], [11.68, 4.33, 3.56], [1.87, 6.99, 0.88], [13.49, 1.3, 3.6], [10.41, 7.67, 6.12], [6.44, 1.89, 4.06], [7.82, 1.46, 6.13], [10.36, 1.41, 5.56], [8.92, 13.32, 9.79], [3.73, 2.09, 11.07], [3.92, 5.54, 8.22], [5.96, 4.47, 0.98], [2.73, 8.38, 2.88], [0.54, 10.51, 0.85], [3.5, 5.02, 3.34], [3.85, 9.17, 9.69], [5.59, 4.86, 6.4], [1.99, 2.19, 8.16], [13.14, 5.57, 12.63], [8.67, 6.78, 12.9]], "P": [[9.89, 4.91, 11.11], [2.17, 4.65, 1.44], [9.7, 6.45, 9.59], [13.0, 7.97, 12.76], [12.16, 8.32, 10.76], [12.01, 4.35, 10.95], [13.96, 7.86, 9.57]], "Sb": [[13.69, 9.17, 7.34], [13.95, 3.62, 4.86], [4.85, 5.05, 10.66], [6.66, 6.96, 4.98], [7.79, 10.54, 1.57], [4.73, 7.7, 11.79], [8.85, 5.2, 4.21], [14.09, 0.46, 7.71], [10.92, 1.79, 2.99], [11.21, 12.44, 14.03], [12.18, 10.91, 10.33], [12.82, 4.79, 1.11], [11.21, 13.02, 6.06], [12.08, 1.81, 11.75], [3.47, 12.73, 10.93], [10.11, 9.8, 14.11], [7.15, 6.51, 9.16], [13.31, 5.6, 8.32], [3.98, 12.35, 13.85], [12.35, 2.68, 7.04], [7.91, 3.19, 2.29], [1.42, 0.25, 12.02], [11.32, 8.86, 2.46], [8.43, 2.77, 10.84], [4.19, 3.03, 5.0], [13.98, 13.31, 5.17], [5.81, 13.64, 2.82], [5.2, 10.08, 6.38], [1.51, 7.82, 12.36], [1.02, 1.31, 1.42], [7.74, 13.5, 13.28]], "Se": [[5.61, 10.62, 8.94], [13.28, 11.7, 12.54], [1.31, 2.53, 10.45], [2.83, 10.02, 14.02], [4.58, 9.97, 3.16], [1.04, 10.11, 3.49], [6.93, 4.91, 12.97], [9.46, 9.98, 3.98], [13.62, 6.92, 6.05], [2.98, 11.42, 6.46], [7.49, 3.62, 7.31], [11.12, 9.53, 7.58], [3.2, 13.79, 3.55], [2.7, 6.79, 4.71], [7.63, 7.74, 1.07], [4.2, 1.59, 8.59], [8.8, 13.26, 2.23], [13.89, 7.04, 2.05], [7.23, 8.29, 11.1], [8.04, 8.18, 6.9], [12.4, 12.22, 2.29], [5.99, 0.89, 0.24], [6.44, 11.13, 13.29], [1.21, 13.0, 0.54], [10.3, 5.33, 0.47], [9.77, 11.55, 11.2], [2.0, 10.59, 10.31], [6.87, 13.99, 10.83], [6.65, 12.04, 5.19], [1.94, 4.46, 7.27], [3.16, 7.84, 7.8], [12.85, 1.93, 0.17], [5.23, 6.32, 2.29], [8.48, 12.22, 7.79], [10.04, 1.29, 9.29], [1.29, 5.21, 12.06], [10.58, 5.58, 7.69], [9.74, 1.98, 12.96], [3.81, 3.54, 0.29]]}}, "density": {"method": "The volume that VASP's r²SCAN+rVV10 gave after the learned potential's quench.", "known_error": "It was about 4% under the measured density in 32 chalcogenide glasses and films.", "g_per_cm3": 5.15}, "thermal_conductivity": {"method": "Calculated by the harmonic theory of Allen and Feldman, in r²SCAN+rVV10 without spin, by our plane-wave PAW DFT code. That relaxed the cell's atoms again at its volume, to 0.003 eV/Å, and found its force constants by perturbation theory, at 300 eV and Γ. They were interpolated to 4×4×4 wavevectors, with the long-ranged forces of the Born charges. A mode's diffusivity sums its couplings to the others by the heat flux, and we gave that sum's delta function a Gaussian's standard deviation of 0.39 meV, which is four spacings of the lower half of the modes. The modes have Bose–Einstein statistics, and the structure is frozen at every temperature. Anharmonicity, the long free paths of sound waves, any electrons' heat and a film's interfaces are left out.", "known_error": "It usually reads low, and it failed its check on changes. For about 35 chalcogenide glasses and films at room temperature, it gave a median of about 0.75 of the measured value, and 0.6 to 1.15 for eight in ten. Most bulk selenides read about 0.7, as did Ge₂Sb₂Te₅, the best-measured film, while one laboratory's films and two Te-rich glasses mostly read high. It followed the changes among bulk Ge–Ga–Se glasses, but among like tellurides it did worse than assuming none. Other temperatures are unchecked, and many such glasses soften or crystallise below 600 K.", "at_300_k_w_per_m_k": 0.173, "along_x_y_and_z_at_300_k_w_per_m_k": [0.166, 0.18, 0.173], "by_temperature_w_per_m_k": {"100 K": 0.157, "150 K": 0.166, "200 K": 0.17, "250 K": 0.172, "300 K": 0.173, "400 K": 0.174, "500 K": 0.174, "600 K": 0.175}}, "dielectric_response": {"method": "Perturbation theory in r²SCAN+rVV10 by our DFT code, on one shifted k-point, with the ions' part from the harmonic modes at Γ. One soft mode can dominate that part in a cell.", "known_error": "These weren't checked against measurements, and defect levels in a quenched cell's gap can inflate them. In 99 chalcogenide cells the electronic constant was a median 6% above that of a method in VASP, and the static one 9%. In this cell, the program warned that the k-points may be too few for this response.", "electronic_dielectric_constant": 15.6, "static_dielectric_constant": 28.4, "mean_born_charges_e": {"Ge": 1.99, "P": -0.65, "Sb": 1.56, "Se": -2.29}}, "run_times": ["r²SCAN+rVV10 relaxation, perturbation theory with a field and Allen–Feldman sums in our DFT code (100 atoms): 1,136 s on 16 vCPUs (AMD EPYC)."]}